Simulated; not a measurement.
{"formula": "Mo0.5Cr0.5P4", "space_group": "C2/c", "property": "random alloy", "of": {"alloy": "Mo1-xCrxP4", "x": 0.5}, "method": {"name": "r²SCAN on a special quasirandom cell of 80 atoms, at 0 K and without the entropy of mixing", "program": "The DFT code, and icet 4.0 for the arrangement", "known_error": "We have no test on such alloys, and in our tests on eight alloys of two metals, the mixing energy missed the measured or fitted one by 17 meV per atom on average, and by 48 in Cu–Au."}, "notes": ["In our tests on metals, r²SCAN made strong magnets' moments 14% too large on average, and gave moments to many that have no magnetic order, which can also shift a mixing energy.", "Without a U, r²SCAN's gap in a compound with moments on an open d shell can be several times too narrow, or missing.", "The distances are means over each shared site's 6 nearest atoms.", "r²SCAN puts the magnetic metals Cr, Fe and Co too low in energy beside many of their compounds, so one that has been made can seem unstable, most of all where that element is among its competing phases. In our tests, the formation energies of CoSb, Co₂P, Zr₂Co, HfCo₂, FeGe, FeSi and Cr₃Si lay about 0.1 to 0.2 eV per atom above measured ones, but those of Pt's alloys with Cr or Fe (CrPt₃, FePt, FePt₃ and Fe₃Pt) lay about as far below."], "values": {"mixing_energy_meV_per_atom": 17.0, "interaction_parameter_eV_per_shared_site": 0.339, "formation_energy_eV_per_atom": -0.339, "net_spin_moment_μB_per_atom": 0.0, "mean_sizes_of_spin_moments_in_atomic_spheres_μB": {"Cr": 1.16, "Mo": 0.16}, "density_g_per_cm3": 4.15, "volume_Å3_per_atom": 15.83, "volume_above_vegards_law_percent": -0.5, "mean_nearest_neighbour_distances_Å": {"Mo–P": 2.43, "Cr–P": 2.37}}, "structure": {"cell": {"a": 5.262, "b": 10.988, "c": 5.864, "beta": 110.9}, "sites": [[{"Mo": 0.5, "Cr": 0.5}, "4e", 0, 0.0631, 0.25], ["P", "8f", 0.2243, 0.2762, 0.8109], ["P", "8f", 0.2237, 0.4103, 0.3183]], "relaxed_in": "r²SCAN", "starting_structure": "one between the relaxed MoP4 and CrP4, both begun in the structure of MoP4, which is a measured one from the Crystallography Open Database"}, "ground_state": {"method": "r²SCAN", "program": "dft", "energy_above_hull_meV_per_atom": 17}, "notes_on_the_results": {"notes": ["The cell has no gap in r²SCAN, so HSE06 wasn't run.", "The mixing energy takes the end members on the cell's own k-points, and would be 17.0 meV per atom with them on their usual meshes. In our tests on small cells of metals, the k-points left errors of up to 4 meV per atom in the mixing energy.", "The cell's spins were started in the antiferromagnetic order that was found for CrP4. No other start was tried, so a lower state may exist, and a real alloy's spins may be disordered. The mixing energy is taken from each end member's own lowest state, which for MoP4 has no moments.", "The structure is the supercell's average, in MoP4's symmetry, and the atoms lie up to 0.08 Å from its sites. A learned potential took the relaxation's first steps, and DFT finished it.", "The formation energy is relative to antiferromagnetic bcc Cr, bcc Mo and black P (measured enthalpies usually start from red P or else from white P, which lies higher)."]}, "run_times": {"this_property": ["The learned potential PET-MAD, first guess at the structure, which DFT may not use (10 atoms): 9 s on 4 vCPUs (Intel Xeon).", "r²SCAN single point, 2 runs (10 atoms): 9 s (60 k-points, spin-polarised) and 10 s (240 k-points, light settings) on 4 vCPUs (AMD EPYC).", "r²SCAN single point, 2 runs (10 atoms): 9 s (600 k-points) and 9 s (240 k-points, spin-polarised, light settings) on 16 vCPUs (AMD EPYC).", "r²SCAN relaxation, 2 runs (10 atoms): 8 s (108 k-points, 6 steps) and 9 s (240 k-points, 4 steps) on 16 vCPUs (AMD EPYC).", "r²SCAN single point with band energies, 2 runs (10 atoms, 288 k-points): 13 s (bands at 398 k-points) and 20 s (bands at 1,373 k-points) on 16 vCPUs (AMD EPYC).", "r²SCAN single point with band energies, 2 runs (10 atoms, 288 k-points): 13 s (bands at 17 k-points) and 14 s (bands at 30 k-points) on 4 vCPUs (AMD EPYC).", "The learned potential PET-OMat, first guess at the structure, which DFT may not use (10 atoms): 6 s on 4 vCPUs (AMD EPYC).", "r²SCAN single point, 6 runs (10 atoms): from 6 s (240 k-points, light settings) to 8 s (288 k-points) on 4 vCPUs (AMD EPYC), summing to 40 s.", "r²SCAN single point, 32 runs: from 4 s (10 atoms, 240 k-points, spin-polarised, light settings) to 4.1 min (80 atoms, 80 k-points, spin-polarised) on 16 vCPUs, summing to 10 min.", "r²SCAN relaxation, 8 runs: from 5 s (10 atoms, 120 k-points, 6 steps) to 4.0 min (80 atoms, 36 k-points, spin-polarised, 6 steps) on 16 vCPUs, summing to 5.5 min.", "r²SCAN single point with band energies, 3 runs (20 atoms, 126 k-points, spin-polarised): from 19 s (bands at 17 k-points) to 28 s (bands at 127 k-points) on 16 vCPUs (Intel Xeon), summing to 72 s.", "The learned potential PET-OMat, relaxations of the shaken end members, with the choice of their supercell (80 atoms): 51 s on 4 vCPUs (AMD EPYC).", "icet and the learned potential PET-OMat, search for a special quasirandom structure, and its relaxation to start DFT from (80 atoms): 27 s on 4 vCPUs (AMD EPYC).", "Together these used 5.1 vCPU-hours.", "Its runs, timed or not, include those on its pure end members."]}}